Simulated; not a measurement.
{"material": "ScNi₂ on GaN(10-10)", "family": "contacts to nitride semiconductors", "design": {"semiconductor": "GaN", "face": "(10-10)", "contact": "ScNi2"}, "name": "ScNi₂ on GaN(10-10)", "semiconductor": "GaN", "semiconductor_face": "(10-10)", "contact": "ScNi2", "contact_structure": "relaxed from COD 1522484", "contact_space_group": "Fd-3m", "spin": "none, so any magnetic order is left out", "terminating_element": null, "segregated_element": null, "method": "Periodic cells of alternating semiconductor and contact, each with two interfaces and its own orientation of the contact, which takes the strain. The learned potential PET-MAD chose each cell's endings and arrangement. Our DFT code then relaxed all but the semiconductor's middle in r²SCAN (PAW, 480 eV). A barrier joins r²SCAN's Fermi level to the bulk's HSE06 band edges through the electrostatic potential in that middle, with spin–orbit coupling in the valence edge. It and the interface energy are means of the cell's two interfaces. The interface energy is against the bulk semiconductor and the strained contact, whose strain energy is the learned potential's, at the chemical potentials given, which are in the middle of any range that is left free, and against the pure element for any added atoms. That with no reservoir has each cell at the potentials that favour it least, of those that the two crystals allow. A relaxation has settled once its forces are under 0.12 eV/Å and the next step promises under 0.03 eV, or once they are under 0.35 eV/Å and two steps have gained under 0.03 eV.", "check_against_measurements": {"summary": "This method failed its comparison with measurements on such contacts. Against published electron barriers of 13 contacts on GaN and AlN, it was 1.16 eV off (root mean square), though studies of n-type and p-type layers differ by more than that among themselves. Within one study, the difference between two contacts was 1.00 eV off, which is worse than the 0.42 eV of predicting none. AlGaN₂, BN, most compounds and interface energies are unchecked. That comparison came before the search was made to favour stoichiometric faces, and a rerun of most of its cases was still worse than predicting none. The calculated gaps of GaN and AlN are 3.15 and 5.61 eV, against a measured 3.43 (Liu et al., MRS Proceedings) and 6.02 (Physical Review B 82, 075208, 2010). So these values are this method's, and aren't known to be a real contact's.", "properties": {}}, "notes": ["with one cell, the barrier is that of the arrangement found, and another search could give a different one", "every interface is clean and at 0 K; the search lets the outer 3 to 4 Å of each crystal mix, which for a reactive metal can take up most or all of the contact, as that may be only 11 Å thick", "the search is short and can miss the lowest arrangement, and the barriers have no image lowering or band bending", "the k-mesh is shifted to leave out the zone's centre, so states at a band's very edge aren't sampled; a negative barrier means that the Fermi level lies in the band, and its size is rough", "VASP supplied the band edges' small steps from the k-mesh to the true extrema, and the spin–orbit shift", "in choosing the cells, any more or less N than a stoichiometric face has was priced at whichever end of the semiconductor's range of chemical potentials favours it least"], "electron_barrier_eV": 1.08, "hole_barrier_eV": 2.07, "hse06_band_gap_eV": 3.15, "interface_energy_J_per_m2": 0.76, "interface_energy_with_no_reservoir_J_per_m2": 1.13, "values_are": "means over the cells", "cells_without_a_result": 0, "barrier_standard_error_eV": 0.27, "barrier_standard_error_is": "from the 0.27 eV by which such a contact's cells usually scatter", "chemical_potentials_against_the_elements_eV": {"Ga": -0.65, "N": -0.65, "Sc": -0.75, "Ni": -0.38}, "cells": [{"contact_face": "(100)", "contact_strains_percent": [1.1, -6.9], "area_angstrom2": 66.2, "formula": "Ga62N62Ni48Sc28", "electron_barrier_eV": 1.08, "hole_barrier_eV": 2.07, "interface_energy_J_per_m2": 0.76, "k_mesh": [4, 4, 1], "largest_force_eV_per_angstrom": 0.049, "relaxation_settled": true, "thickest_mixed_layer_angstrom": 1.3, "contact_atoms": 76, "contact_atoms_over_3.6_angstrom_from_the_semiconductors": 51, "structure_from_the_learned_potential": {"lattice_angstrom": [[-6.377, 0.0, 0.0], [-3.188, -10.388, 0.0], [3.425, 4.051, 37.637]], "species": ["Ni", "Ni", "Ni", "Ni", "Ni", "Ni", "Sc", "Sc", "Sc", "Ni", "Ni", "Ni", "Ni", "Ni", "Ni", "Sc", "Sc", "Ga", "Sc", "Sc", "Ga", "N", "Ga", "N", "N", "N", "N", "N", "Ga", "N", "Ga", "Ga", "Ga", "Ga", "Ga", "Ga", "N", "Ga", "N", "N", "N", "N", "N", "N", "N", "Ga", "Ga", "Ga", "Ga", "Ga", "N", "Ga", "N", "Ga", "N", "Ga", "N", "Ga", "N", "Ga", "N", "Ga", "N", "Ga", "N", "Ga", "N", "Ga", "N", "Ga", "N", "Ga", "N", "Ga", "N", "Ga", "N", "Ga", "N", "Ga", "N", "Ga", "N", "Ga", "N", "Ga", "N", "Ga", "N", "Ga", "N", "Ga", "N", "Ga", "N", "Ga", "N", "Ga", "N", "Ga", "N", "Ga", "N", "Ga", "N", "Ga", "N", "Ga", "N", "Ga", "N", "Ga", "N", "Ga", "Ga", "Ga", "N", "Ga", "N", "N", "N", "N", "Ga", "N", "N", "N", "Ga", "Ga", "Ga", "Ga", "Ga", "Ga", "N", "Ga", "N", "N", "N", "N", "N", "Ga", "Ga", "Sc", "Sc", "Ga", "Sc", "N", "Ni", "Sc", "Ni", "Ni", "Ni", "Ni", "Ni", "Sc", "Sc", "Ni", "Ni", "Ni", "Ni", "Ni", "Ni", "Sc", "Sc", "Sc", "Ni", "Ni", "Ni", "Ni", "Ni", "Ni", "Sc", "Sc", "Sc", "Ni", "Ni", "Ni", "Ni", "Ni", "Ni", "Sc", "Sc", "Sc", "Ni", "Ni", "Ni", "Ni", "Ni", "Ni", "Sc", "Sc", "Sc", "Ni", "Ni", "Ni", "Ni", "Ni", "Ni", "Sc", "Sc", "Sc"], "cartesian_positions_angstrom": [[-6.12, -0.56, -14.738], [-1.371, -2.262, -14.644], [-7.623, -9.17, -14.632], [-2.993, -3.915, -14.471], [-6.174, -7.388, -14.447], [-4.405, -5.809, -14.393], [-6.821, -4.834, -13.579], [-3.392, -8.648, -13.575], [-3.856, -1.162, -13.587], [-1.361, -0.521, -13.035], [-6.1, -2.243, -13.024], [-6.04, -9.197, -12.855], [-2.667, -5.513, -12.624], [-4.532, -4.117, -12.576], [-7.698, -7.458, -12.322], [-5.162, -6.919, -12.014], [-1.973, -2.848, -11.864], [-4.806, -2.231, -11.124], [-7.895, -9.571, -10.527], [-1.589, 0.026, -10.35], [-7.996, -5.335, -10.295], [-7.93, -7.345, -10.249], [-4.747, -4.992, -10.131], [-4.766, -7.002, -10.037], [-1.643, -2.023, -10.037], [-3.163, -9.679, -9.265], [-6.45, -4.623, -9.218], [-6.35, -9.676, -9.208], [-3.217, -7.725, -9.189], [-3.128, -4.602, -9.154], [-6.425, -2.669, -9.172], [-6.305, -7.72, -9.145], [-3.184, -2.659, -9.101], [-6.363, 0.016, -7.431], [-3.193, 0.022, -7.394], [-6.395, -5.198, -7.35], [-6.375, -1.957, -7.373], [-3.177, -5.208, -7.32], [-3.17, -7.155, -7.345], [-3.212, -1.943, -7.334], [-6.38, -7.146, -7.324], [-4.772, -9.761, -6.461], [-4.791, -4.552, -6.448], [-7.975, -9.761, -6.451], [-1.593, -4.542, -6.421], [-7.968, -7.81, -6.421], [-4.772, -7.804, -6.427], [-1.594, -2.584, -6.422], [-4.798, -2.594, -6.423], [-1.592, -5.193, -4.587], [-7.971, -7.151, -4.598], [-4.784, -5.191, -4.597], [-4.781, -7.15, -4.604], [-7.972, -10.386, -4.601], [-4.786, -1.956, -4.598], [-4.78, -10.38, -4.606], [-1.594, -1.949, -4.599], [-3.188, -7.789, -3.682], [-3.188, -9.746, -3.682], [-6.377, -7.789, -3.682], [-6.377, -9.746, -3.682], [-6.377, -2.595, -3.682], [-6.377, -4.552, -3.682], [-3.188, -2.595, -3.682], [-3.188, -4.552, -3.682], [-6.377, -5.192, -1.841], [-6.377, -7.148, -1.841], [-3.188, -5.192, -1.841], [-3.188, -7.148, -1.841], [-6.377, -10.386, -1.841], [-3.188, -1.955, -1.841], [-3.188, -10.386, -1.841], [-6.377, -1.955, -1.841], [-7.971, -7.789, -0.92], [-7.971, -9.746, -0.92], [-4.783, -7.789, -0.92], [-4.783, -9.746, -0.92], [-4.783, -2.595, -0.92], [-4.783, -4.552, -0.92], [-1.594, -2.595, -0.92], [-1.594, -4.552, -0.92], [-4.783, -5.192, 0.92], [-4.783, -7.148, 0.92], [-1.594, -5.192, 0.92], [-7.971, -7.148, 0.92], [-4.783, -10.386, 0.92], [-1.594, -1.955, 0.92], [-7.971, -10.386, 0.92], [-4.783, -1.955, 0.92], [-6.377, -7.789, 1.841], [-6.377, -9.746, 1.841], [-3.188, -7.789, 1.841], [-3.188, -9.746, 1.841], [-3.188, -2.595, 1.841], [-3.188, -4.552, 1.841], [-6.377, -2.595, 1.841], [-6.377, -4.552, 1.841], [-3.188, -5.192, 3.682], [-3.188, -7.148, 3.682], [-6.377, -5.192, 3.682], [-6.377, -7.148, 3.682], [-3.188, -10.386, 3.682], [-6.377, -1.955, 3.682], [-6.377, -10.386, 3.682], [-3.188, -1.955, 3.682], [-4.786, -7.789, 4.612], [-4.781, -9.747, 4.612], [-7.969, -7.779, 4.598], [-7.97, -9.733, 4.581], [-1.593, -2.589, 4.598], [-1.591, -4.55, 4.605], [-4.784, -2.596, 4.585], [-4.785, -4.554, 4.601], [-4.773, 0.021, 6.394], [-4.79, -5.213, 6.422], [-7.955, -5.204, 6.43], [-4.788, -1.932, 6.414], [-1.588, 0.015, 6.456], [-1.595, -1.939, 6.442], [-7.97, -7.156, 6.445], [-4.802, -7.165, 6.471], [-3.188, -4.529, 7.299], [-3.203, -2.587, 7.318], [-6.364, -4.522, 7.359], [-3.171, -9.741, 7.365], [-6.38, -9.75, 7.365], [-6.371, -2.572, 7.343], [-3.184, -7.774, 7.395], [-6.403, -7.778, 7.438], [-6.008, -0.065, 9.134], [-3.207, -5.04, 9.118], [-3.387, -0.141, 9.148], [-3.219, -7.014, 9.152], [-6.353, -5.04, 9.204], [-3.252, -2.122, 9.188], [-6.35, -2.025, 9.204], [-6.463, -7.012, 9.227], [-1.614, -4.658, 10.249], [-4.732, -4.744, 10.309], [-4.818, -2.572, 10.32], [-8.052, -6.88, 10.344], [-1.603, -2.539, 10.41], [-4.806, -7.113, 10.452], [-4.693, -10.036, 10.759], [-7.908, -9.517, 11.563], [-5.859, -8.671, 11.762], [-7.574, -4.952, 12.223], [-3.859, -4.589, 12.31], [-2.537, -7.036, 12.528], [-4.241, -1.662, 12.547], [-5.979, -3.213, 12.526], [-4.161, -8.657, 12.679], [-2.63, 0.026, 12.783], [-6.574, -7.474, 13.321], [-0.313, -0.898, 13.337], [-5.921, -5.09, 14.141], [-1.189, -3.409, 14.23], [-4.212, -6.765, 14.221], [-4.334, 0.024, 14.35], [-2.686, -1.666, 14.368], [-2.627, -8.583, 14.353], [-4.95, -2.714, 14.939], [-5.064, -9.446, 15.17], [-2.028, -5.762, 14.906], [-4.333, -5.086, 16.022], [-1.015, -1.703, 16.04], [-7.437, -8.588, 16.06], [-5.889, -6.839, 15.962], [-2.672, -3.382, 16.115], [-5.881, 0.073, 16.097], [-6.681, -4.249, 16.836], [-3.506, -0.845, 16.869], [-3.434, -7.667, 16.833], [-7.43, -6.822, 17.76], [-4.299, -3.402, 17.834], [-1.123, 0.038, 17.814], [-2.695, -5.14, 17.781], [-5.856, -1.653, 17.849], [-5.843, -8.57, 17.783], [-1.875, -2.523, 18.677], [-8.268, -9.464, 18.64], [-5.07, -5.976, 18.634], [-7.476, -5.106, 19.549], [-4.241, -1.688, 19.618], [-4.273, -8.591, 19.529], [-2.654, -6.882, 19.51], [-5.901, -3.364, 19.602], [-2.696, 0.075, 19.596], [-3.492, -4.221, 20.436], [-0.276, -0.814, 20.464], [-6.661, -7.744, 20.384], [-4.241, -6.836, 21.243], [-1.108, -3.416, 21.412], [-4.315, 0.026, 21.364], [-5.848, -5.101, 21.288], [-2.634, -1.628, 21.424], [-2.701, -8.608, 21.28], [-5.071, -2.506, 22.325], [-5.043, -9.469, 22.212], [-1.866, -5.973, 22.144]]}, "structure_relaxed_in_r2scan": {"lattice_angstrom": [[-6.377, 0.0, 0.0], [-3.188, -10.388, 0.0], [3.419, 4.023, 37.65]], "species": ["Ni", "Ni", "Ni", "Ni", "Ni", "Ni", "Sc", "Sc", "Sc", "Ni", "Ni", "Ni", "Ni", "Ni", "Ni", "Sc", "Sc", "Ga", "Sc", "Sc", "Ga", "N", "Ga", "N", "N", "N", "N", "N", "Ga", "N", "Ga", "Ga", "Ga", "Ga", "Ga", "Ga", "N", "Ga", "N", "N", "N", "N", "N", "N", "N", "Ga", "Ga", "Ga", "Ga", "Ga", "N", "Ga", "N", "Ga", "N", "Ga", "N", "Ga", "N", "Ga", "N", "Ga", "N", "Ga", "N", "Ga", "N", "Ga", "N", "Ga", "N", "Ga", "N", "Ga", "N", "Ga", "N", "Ga", "N", "Ga", "N", "Ga", "N", "Ga", "N", "Ga", "N", "Ga", "N", "Ga", "N", "Ga", "N", "Ga", "N", "Ga", "N", "Ga", "N", "Ga", "N", "Ga", "N", "Ga", "N", "Ga", "N", "Ga", "N", "Ga", "N", "Ga", "N", "Ga", "Ga", "Ga", "N", "Ga", "N", "N", "N", "N", "Ga", "N", "N", "N", "Ga", "Ga", "Ga", "Ga", "Ga", "Ga", "N", "Ga", "N", "N", "N", "N", "N", "Ga", "Ga", "Sc", "Sc", "Ga", "Sc", "N", "Ni", "Sc", "Ni", "Ni", "Ni", "Ni", "Ni", "Sc", "Sc", "Ni", "Ni", "Ni", "Ni", "Ni", "Ni", "Sc", "Sc", "Sc", "Ni", "Ni", "Ni", "Ni", "Ni", "Ni", "Sc", "Sc", "Sc", "Ni", "Ni", "Ni", "Ni", "Ni", "Ni", "Sc", "Sc", "Sc", "Ni", "Ni", "Ni", "Ni", "Ni", "Ni", "Sc", "Sc", "Sc", "Ni", "Ni", "Ni", "Ni", "Ni", "Ni", "Sc", "Sc", "Sc"], "cartesian_positions_angstrom": [[-6.142, -0.549, -14.736], [-1.368, -2.258, -14.605], [-7.6, -9.168, -14.65], [-3.014, -3.885, -14.476], [-6.189, -7.362, -14.456], [-4.392, -5.798, -14.385], [-6.794, -4.79, -13.564], [-3.323, -8.66, -13.56], [-3.872, -1.137, -13.553], [-1.367, -0.471, -13.0], [-6.1, -2.181, -12.962], [-6.058, -9.176, -12.857], [-2.646, -5.474, -12.627], [-4.533, -4.111, -12.541], [-7.716, -7.411, -12.263], [-5.16, -6.936, -12.043], [-1.981, -2.829, -11.846], [-4.781, -2.229, -11.09], [-7.916, -9.584, -10.506], [-1.596, 0.041, -10.342], [-7.978, -5.328, -10.315], [-7.938, -7.348, -10.227], [-4.746, -4.996, -10.181], [-4.772, -7.046, -10.066], [-1.632, -2.0, -10.014], [-3.166, -9.68, -9.24], [-6.43, -4.619, -9.221], [-6.366, -9.684, -9.193], [-3.221, -7.724, -9.185], [-3.13, -4.613, -9.168], [-6.419, -2.658, -9.17], [-6.31, -7.727, -9.145], [-3.189, -2.662, -9.111], [-6.365, 0.016, -7.42], [-3.195, 0.016, -7.388], [-6.388, -5.194, -7.363], [-6.375, -1.952, -7.362], [-3.178, -5.207, -7.334], [-3.175, -7.152, -7.338], [-3.208, -1.945, -7.333], [-6.38, -7.142, -7.321], [-4.775, -9.755, -6.456], [-4.788, -4.55, -6.446], [-7.974, -9.756, -6.447], [-1.591, -4.542, -6.425], [-7.97, -7.807, -6.425], [-4.775, -7.802, -6.428], [-1.595, -2.588, -6.43], [-4.796, -2.594, -6.424], [-1.592, -5.193, -4.593], [-7.971, -7.149, -4.596], [-4.784, -5.191, -4.601], [-4.781, -7.149, -4.599], [-7.973, -10.387, -4.604], [-4.785, -1.955, -4.593], [-4.78, -10.383, -4.609], [-1.594, -1.951, -4.598], [-3.188, -7.789, -3.682], [-3.188, -9.746, -3.682], [-6.377, -7.789, -3.682], [-6.377, -9.746, -3.682], [-6.377, -2.595, -3.682], [-6.377, -4.552, -3.682], [-3.188, -2.595, -3.682], [-3.188, -4.552, -3.682], [-6.377, -5.192, -1.841], [-6.377, -7.148, -1.841], [-3.188, -5.192, -1.841], [-3.188, -7.148, -1.841], [-6.377, -10.386, -1.841], [-3.188, -1.955, -1.841], [-3.188, -10.386, -1.841], [-6.377, -1.955, -1.841], [-7.971, -7.789, -0.92], [-7.971, -9.746, -0.92], [-4.783, -7.789, -0.92], [-4.783, -9.746, -0.92], [-4.783, -2.595, -0.92], [-4.783, -4.552, -0.92], [-1.594, -2.595, -0.92], [-1.594, -4.552, -0.92], [-4.783, -5.192, 0.92], [-4.783, -7.148, 0.92], [-1.594, -5.192, 0.92], [-7.971, -7.148, 0.92], [-4.783, -10.386, 0.92], [-1.594, -1.955, 0.92], [-7.971, -10.386, 0.92], [-4.783, -1.955, 0.92], [-6.377, -7.789, 1.841], [-6.377, -9.746, 1.841], [-3.188, -7.789, 1.841], [-3.188, -9.746, 1.841], [-3.188, -2.595, 1.841], [-3.188, -4.552, 1.841], [-6.377, -2.595, 1.841], [-6.377, -4.552, 1.841], [-3.188, -5.192, 3.682], [-3.188, -7.148, 3.682], [-6.377, -5.192, 3.682], [-6.377, -7.148, 3.682], [-3.188, -10.386, 3.682], [-6.377, -1.955, 3.682], [-6.377, -10.386, 3.682], [-3.188, -1.955, 3.682], [-4.786, -7.795, 4.613], [-4.781, -9.75, 4.613], [-7.969, -7.784, 4.6], [-7.969, -9.736, 4.585], [-1.594, -2.589, 4.6], [-1.59, -4.548, 4.6], [-4.784, -2.597, 4.586], [-4.784, -4.555, 4.594], [-4.772, 0.019, 6.409], [-4.788, -5.22, 6.418], [-7.955, -5.209, 6.427], [-4.788, -1.933, 6.406], [-1.589, 0.013, 6.47], [-1.598, -1.94, 6.438], [-7.966, -7.158, 6.44], [-4.797, -7.17, 6.466], [-3.189, -4.535, 7.284], [-3.206, -2.595, 7.314], [-6.36, -4.52, 7.336], [-3.166, -9.747, 7.37], [-6.379, -9.756, 7.384], [-6.371, -2.572, 7.334], [-3.178, -7.783, 7.394], [-6.399, -7.785, 7.432], [-6.059, -0.056, 9.172], [-3.198, -5.046, 9.112], [-3.392, -0.16, 9.18], [-3.204, -7.021, 9.148], [-6.349, -5.026, 9.188], [-3.267, -2.134, 9.175], [-6.348, -2.041, 9.185], [-6.453, -6.996, 9.203], [-1.608, -4.626, 10.205], [-4.725, -4.75, 10.298], [-4.826, -2.593, 10.317], [-8.033, -6.874, 10.346], [-1.608, -2.51, 10.402], [-4.812, -7.107, 10.432], [-4.712, -10.045, 10.779], [-7.885, -9.497, 11.551], [-5.844, -8.627, 11.728], [-7.617, -4.948, 12.194], [-3.848, -4.596, 12.313], [-2.54, -7.038, 12.509], [-4.266, -1.666, 12.53], [-5.989, -3.212, 12.516], [-4.186, -8.657, 12.694], [-2.639, 0.028, 12.801], [-6.583, -7.485, 13.319], [-0.31, -0.88, 13.346], [-5.933, -5.088, 14.118], [-1.202, -3.407, 14.193], [-4.204, -6.774, 14.209], [-4.338, 0.031, 14.348], [-2.706, -1.662, 14.367], [-2.626, -8.594, 14.346], [-4.964, -2.73, 14.941], [-5.075, -9.426, 15.186], [-2.03, -5.742, 14.915], [-4.34, -5.1, 16.011], [-1.024, -1.705, 16.022], [-7.456, -8.572, 16.074], [-5.905, -6.831, 15.963], [-2.675, -3.377, 16.102], [-5.88, 0.07, 16.097], [-6.689, -4.244, 16.853], [-3.515, -0.856, 16.866], [-3.424, -7.64, 16.852], [-7.427, -6.821, 17.787], [-4.308, -3.411, 17.827], [-1.133, 0.034, 17.815], [-2.696, -5.135, 17.783], [-5.869, -1.656, 17.838], [-5.841, -8.572, 17.792], [-1.882, -2.52, 18.683], [-8.274, -9.473, 18.644], [-5.083, -5.963, 18.651], [-7.493, -5.096, 19.569], [-4.242, -1.684, 19.617], [-4.258, -8.605, 19.538], [-2.673, -6.869, 19.535], [-5.909, -3.356, 19.613], [-2.699, 0.084, 19.611], [-3.503, -4.203, 20.445], [-0.275, -0.82, 20.481], [-6.666, -7.747, 20.395], [-4.266, -6.861, 21.261], [-1.107, -3.426, 21.451], [-4.316, 0.017, 21.388], [-5.842, -5.106, 21.294], [-2.631, -1.622, 21.434], [-2.682, -8.596, 21.308], [-5.079, -2.499, 22.361], [-5.046, -9.457, 22.229], [-1.874, -5.971, 22.162]]}}], "notes_on_the_results": {"notes": ["in cell 1 one or more of the contact's atoms have at least four N neighbours, as in their nitride, which the mixed layer's thickness can miss; the barrier is that of this reacted interface", "the search could add or remove atoms at the chemical potentials given, as if from a reservoir, and the interface energy includes what that gained; had the two crystals been their only source, with pure elements left over, the same cells would give 1.13 J/m², or less if those elements reacted in turn"]}, "run_times": ["structure search with the learned potential PET-MAD (200 atoms): 1,023 s on 16 vCPUs (AMD EPYC).", "r²SCAN relaxation in our DFT code (200 atoms): 391 s on 16 vCPUs (Intel Xeon).", "r²SCAN single point in our DFT code (200 atoms): 670 s on 60 vCPUs (Intel Xeon)."]}